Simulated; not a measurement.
{"title": "Diffusion of Au through IrAl, by Ir vacancies", "series": ["Au in intermetallic compounds, on a host atom's site", "Guests in IrAl, on the Ir site"], "method": "Plane-wave PAW DFT in our DFT code, in a neutral periodic cell of the ideal crystal, of fixed size, at 0 K, with no zero-point energy or spin–orbit coupling. The learned potential PET-OMat-S 1.0 proposed starting structures, and gives none of the values. r²SCAN relaxed them with quicker settings: a 2×2×2 k-mesh, a smearing of 0.2 eV, coarser grids, larger cores for a host's late metals, and plane waves that fade out around 390 eV. r²SCAN's energies are single points at those structures, on a 5×5×5 mesh (interpolated from a coarser one) with that cutoff at 570 eV and a search for lower electronic and magnetic states, and are extrapolated from a smearing of 0.1 eV to none. PBEsol, RPBE and optB86b-vdW gave single points on the coarse mesh, with spin only where r²SCAN has moments and with those structures stretched to each one's own lattice, and take r²SCAN's correction for the mesh.", "search": "The potential found 4 forms and tried 22 paths between them. r²SCAN then made 5 relaxations, screened the saddles that could matter by single points, and made 5 climbing-image elastic bands, from bent starts. No saddle's vibrations were calculated. The search allows one vacancy, within 5.4 Å of the guest, and at most one host atom on a wrong site, so it leaves out clusters of vacancies. This is diffusion through the perfect lattice, while in a real film grain boundaries are often much faster.", "definitions": "The migration barrier is the highest saddle of the lowest path found on which the guest can travel without end, over the defect's lowest form. The pair has to travel as a whole, so the vacancy must also get round the guest, or leave it and come back. A binding energy is positive where the two attract. The activation energies are the highest saddle over the lone guest on its site, with and without the cost of making the vacancy, and hold at low temperature while few guests are paired. But where a vacancy costs less than the binding energy, most guests on these sites are paired in equilibrium, so the one with equilibrium vacancies counts from the pair, and equals the migration barrier. Clusters aren't allowed for. A guest that prefers another sort of site has to pay that difference too. A removed host atom joins its own pure element (face-centred cubic Ir; face-centred cubic Al), so energies for different sites aren't for one equilibrium. A relaxation volume is by how much the defect would swell a free crystal, and directions are on the conventional cell's three axes.", "known_errors": "Against measurements, the main method's activation energies with equilibrium vacancies, taken at a pure element's chemical potential or midway between the two and not at these records' narrower limits, were 51% off on average (2.25 eV, and at worst 101% too high, for Mo in MoSi₂) for 10 cases in TiC, ZrC, NbC, NiAl, MoSi₂, TiSi₂, CoSi₂ and TiN, and 9 were too high. That misses our mark for the values. The other functionals erred alike. The cell's size and the search's limits explain a part. The rest, which wasn't tested, is probably that real samples are off stoichiometry, and diffuse by clusters of defects or along boundaries. So diffusion in a real film may be many decades faster. The barrier wasn't checked apart from the other terms. In tests, a final mesh 1.6 times as dense moved 9 barriers by 0.01 eV on average (0.4% of their size, and 0.03 eV at most), and 21 vacancies' formation energies by 0.03 eV on average (1.4% of their size, and 0.13 eV at most). Cells of twice the size moved 14 barriers by 0.09 eV on average (3.0% of their size, and 0.39 eV at most), and 12 vacancies' formation energies by 0.07 eV on average (2.3% of their size, and 0.29 eV at most). VASP in our DFT code's place moved 7 barriers by 0.01 eV on average (0.3% of their size, and 0.02 eV at most), and 4 vacancies' formation energies by 0.01 eV on average (0.3% of their size, and 0.02 eV at most). The search can miss a lower path or form. Of 53 routes that a test searched again, twice as hard and with other potentials, 4 ended with a saddle or a resting form over 0.1 eV lower, and 2 with one that much higher, by up to 23% of the barrier. Binding energies are less sure in proportion. The denser mesh moved 7 of them by 0.03 eV on average (9% of their size, and 0.06 eV at most), and the larger cells moved 10 by 0.04 eV (10%, and 0.14 eV at most).", "doubts": ["Some of these results are doubtful; see the notes after them."], "host": {"name": "IrAl", "structure": "CsCl type", "space_group": "Pm-3m (221)", "r²SCAN lattice constants, Å": [2.994, 2.994, 2.994], "r²SCAN bulk modulus, GPa": 250, "supercell": "108 sites, at least 12.7 Å from their images", "formation energy, eV per atom": {"r²SCAN": -1.04, "PBEsol": -0.93, "RPBE": -0.92, "optB86b-vdW": -0.93}, "r²SCAN mean Bader charges, e": {"Ir": -2.33, "Al": 2.33}}, "values": {"migration barrier, eV": {"r²SCAN": 4.66, "PBEsol": 4.48, "RPBE": 4.11, "optB86b-vdW": 4.22}, "vacancy's formation energy, eV": {"against pure Ir": {"r²SCAN": 0.61, "PBEsol": 0.62, "RPBE": 0.56, "optB86b-vdW": 0.57}}, "binding energy of the lowest pair, eV": {"r²SCAN": -0.05, "PBEsol": -0.01, "RPBE": 0.0, "optB86b-vdW": 0.0}, "activation energy at a fixed concentration of vacancies, eV": {"r²SCAN": 4.71, "PBEsol": 4.49, "RPBE": 4.11, "optB86b-vdW": 4.22}, "r²SCAN binding energy of a pair 5.19 Å apart, eV": -0.05, "the path's highest hop that moves the guest": {"in which": "the guest moves 2.98 Å", "its top over the lowest pair, eV": {"r²SCAN": 2.48, "PBEsol": 2.45, "RPBE": 2.15, "optB86b-vdW": 2.22}}, "directions": "That barrier is for travel in all three dimensions.", "agreement": "r²SCAN, PBEsol, RPBE and optB86b-vdW put the migration barrier from 4.11 to 4.66 eV, a spread of 12% of r²SCAN's value."}, "rates": {"about": "Each is log₁₀ of a rate in s⁻¹, as ν exp(−E/kT) with that functional's energy. ν is 3.6 THz, the frequency in a sine-shaped well of the limiting hop's r²SCAN height, length and mass. That leaves out the entropy and the number of equivalent hops, which can add two or more decades, and an error of 0.1 eV is 0.75 decades at 400 °C.", "one pair's passages over the highest saddle": {"100 °C": {"r²SCAN": -50.4, "PBEsol": -47.9, "RPBE": -43.0, "optB86b-vdW": -44.5}, "400 °C": {"r²SCAN": -22.4, "PBEsol": -21.0, "RPBE": -18.2, "optB86b-vdW": -19.1}, "800 °C": {"r²SCAN": -9.3, "PBEsol": -8.5, "RPBE": -6.7, "optB86b-vdW": -7.3}}}, "the lowest form, in r²SCAN": {"form": "The guest is on a site of Ir, 0.14 Å from its centre. Empty site: Ir (5.0 Å from the guest).", "guest's nearest atoms' distances, Å": {"Al": [2.59, 2.59, 2.59, 2.66, 2.66, 2.66, 2.7, 2.73], "Ir": [2.95, 2.95, 2.95, 3.1, 3.1, 3.11]}, "guest's Bader charge, e": -1.62, "guest's Bader volume, Å³": 21.5, "guest's moment, μB": 0.0, "relaxation volume, Å³": -0.5, "atoms around the guest (x y z from it, Å)": "Al -1.44 -1.60 1.44; Al 1.60 1.44 1.44; Al -1.44 1.44 -1.60; Al 1.59 -1.59 1.43; Al -1.43 -1.59 -1.59; Al 1.59 1.43 -1.59; Al -1.56 1.56 1.56; Al 1.58 -1.58 -1.58; Ir 0.08 -0.08 2.95; Ir -2.95 -0.08 -0.08; Ir 0.08 2.95 -0.08; Ir 0.08 -3.10 -0.08; Ir 3.10 -0.08 -0.08; Ir 0.08 -0.08 -3.10"}, "the highest saddle, in r²SCAN": {"on a hop in which": "an atom of Ir moves 3.04 Å", "that atom's nearest atoms' distances, Å": {"Al": [2.24, 2.25, 2.43, 2.43]}, "guest's nearest atoms' distances, Å": {"Al": [2.58, 2.58, 2.63, 2.63, 2.66, 2.66, 2.71, 2.71], "Ir": [2.94, 2.96, 3.0, 3.03, 3.12, 3.13]}, "guest's Bader charge, e": -1.67, "guest's Bader volume, Å³": 21.9, "guest's moment, μB": 0.0, "relaxation volume, Å³": 7.5, "atoms around the guest (x y z from it, Å)": "Al 1.56 -1.48 -1.43; Al 1.56 1.48 -1.43; Al -1.54 -1.52 -1.50; Al -1.54 1.52 -1.50; Al -1.56 -1.53 1.51; Al -1.56 1.54 1.51; Al 1.29 -1.85 1.51; Al 1.28 1.86 1.50; Ir 2.54 0.02 1.49; Ir -0.01 0.00 -2.96; Ir -0.07 0.00 3.00; Ir -3.03 0.00 0.01; Ir -0.09 -3.11 -0.04; Ir -0.09 3.12 -0.04"}, "path": {"about": "Energies here are r²SCAN's with the quicker settings, over form A, which is the lowest with the final ones. These hops can be repeated without end, and each round advances the guest by 1.73 Å along [1 1 -1] on average.", "forms": {"A": {"energy, eV": 0.0, "form": "The guest is on a site of Ir, 0.14 Å from its centre. Empty site: Ir (5.0 Å from the guest)."}, "B": {"energy, eV": 0.0, "form": "The guest is on a site of Ir, 0.01 Å from its centre. Empty site: Ir (3.0 Å from the guest)."}, "C": {"energy, eV": 0.02, "form": "The guest is on a site of Ir, 0.04 Å from its centre. Empty site: Ir (4.2 Å from the guest)."}}, "hops": [{"from": "B", "to": "C", "in which": "an atom of Ir moves 3.04 Å", "top, eV": 4.7}, {"from": "C", "to": "B", "in which": "an atom of Ir moves 3.04 Å", "top, eV": 4.7}, {"from": "B", "to": "B", "in which": "the guest moves 2.98 Å", "top, eV": 2.5}]}, "notes_on_the_results": {"doubts": ["In r²SCAN this ideal crystal would gain by forming vacancies at any chemical potentials, so a real one probably differs from it, and nothing is given for an equilibrium.", "A host atom's hop limits the path, and atoms can take wrong sites well under its top. Cycles with two host atoms on wrong sites weren't tried, so the barrier is an upper bound."]}, "run_times": ["r²SCAN relaxation of the perfect supercell, in our DFT code (108 atoms): 48 s on 16 vCPUs (AMD EPYC).", "r²SCAN single points at the full cutoff, on the fine mesh with a search for lower electronic states, and on the coarse mesh, in our DFT code, 7 runs (107 to 108 atoms): 36 to 53 s each on one H100.", "single points in PBEsol, RPBE, optB86b-vdW, in our DFT code, 4 runs (107 to 108 atoms): 10 to 24 s each on one H100.", "relaxations of a reference crystal or molecule in each functional, in our DFT code, 8 runs (1 to 2 atoms): 6 to 31 s each on 8 vCPUs (AMD EPYC, Intel Xeon).", "a search for forms and paths with the learned potential PET-OMat-S 1.0, which only proposes structures (107 atoms): 286 s on 8 vCPUs (Intel Xeon).", "a stretch of the search for the lowest path, which is many r²SCAN relaxations and elastic bands, in our DFT code (107 atoms): 99 s on one H100.", "a search for single sites' forms with the learned potential PET-OMat-S 1.0, which only proposes structures, 2 runs (107 to 108 atoms): 63 to 259 s each on 4 vCPUs (AMD EPYC, Intel Xeon).", "r²SCAN relaxations of one site, in our DFT code, 2 runs (107 to 108 atoms): 35 to 62 s each on 8 vCPUs (AMD EPYC, AMD EPYC 9755)."]}